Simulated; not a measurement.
{"formula": "PaO2F", "space_group": "P3m1", "property": "orbital make-up of the electronic states", "method": {"name": "r²SCAN, with Löwdin's projections of the states", "program": "our DFT code", "known_error": "In our tests on 61 crystals, our DFT code and VASP agreed within 0.05 eV on a centre and 1 point on a share nine times in ten, but another choice of orbitals often changes a share by 10 to 60% of itself, and typically moves a centre by 0.1 eV, or by 0.3 for an early metal's d and 0.7 for a metal's p."}, "notes": ["Our DFT code projects the states on free atoms' orbitals, made orthogonal by Löwdin's method, and our own script averages over energy, so counts and shares are approximate.", "A shell's centre is the mean energy of the middle 80% of its filled states, over all its element's atoms, and its marks are the means around their 10% and 90% points. Its count includes its share of the bonds, so a formally empty shell has one too.", "What a shell has below the lowest energy that is counted, as in the 2s bands of N, O and F, is left out, so its count can be short.", "Energies are from the valence-band top, and states are counted down to −12 eV. A shell may have gaps between its marks, so its centre is a mean and needn't be a level. Weight in a distant band can pull a mark far out, and the centre too.", "In reality the 5f states of Pa are much changed by spin–orbit coupling and by correlation, which are left out, so their figures are only a rough guide.", "The shares of the highest filled and the lowest empty state are means over any states that are degenerate with them. Those within 0.3 eV can differ, since a flatter band nearby can outweigh that state.", "The rest of the states lies in shells that aren't named, such as most elements' outer s, or in no orbital, as between the atoms. Most metals' empty p shells aren't projected on, so their neighbours' counts and shares take in part of that weight.", "The d shell of Pa is wide enough to take in part of the neighbours' states, so its weight in the filled states can be too high.", "The remaining notes are on the crystal's structure and ground state.", "Few compounds of Pa have been made, so a missing competing phase is likelier than usual.", "Where empty 5f levels set the gap, that in r²SCAN can be far narrower than a hybrid functional's, and we haven't tested it against measurement.", "With spin–orbit coupling a gap in r²SCAN is usually too narrow, so it needn't be nearer the real one than the gap without."], "structure": {"cell": {"a": 3.981, "c": 4.171}, "sites": [["Pa", "1a", 0, 0, 0], ["O", "1a", 0, 0, 0.4972], ["O", "1b", "1/3", "2/3", 0.0662], ["F", "1c", "2/3", "1/3", 0.853]], "relaxed_in": "r²SCAN", "starting_structure": "a calculated one from the Alexandria database"}, "values": {"filled_shells": {"Pa 6d": {"electrons_per_atom": 1.4, "centre_eV": -3.29, "lower_mark_eV": -5.4, "upper_mark_eV": -1.2}, "Pa 5f": {"electrons_per_atom": 1.4, "centre_eV": -1.86, "lower_mark_eV": -4.3, "upper_mark_eV": -0.6}, "O 2p": {"electrons_per_atom": 4.6, "centre_eV": -1.66, "lower_mark_eV": -3.5, "upper_mark_eV": -0.5}, "F 2p": {"electrons_per_atom": 5.4, "centre_eV": -4.61, "lower_mark_eV": -5.4, "upper_mark_eV": -2.3}}, "shares_within_0.3_eV_of_the_valence_band_top_percent": {"O 2p": 77, "Pa 5f": 10, "Pa 6d": 3, "F 2p": 1, "the rest": 8}, "shares_within_0.3_eV_of_the_conduction_band_bottom_percent": {"Pa 5f": 96, "O 2p": 1, "F 2p": 1, "Pa 6d": 1, "the rest": 1}, "shares_of_the_highest_filled_state_percent": {"O 2p": 78, "Pa 5f": 11, "Pa 6d": 1, "the rest": 10}, "shares_of_the_lowest_empty_state_percent": {"Pa 5f": 99}}, "ground_state": {"method": "r²SCAN", "program": "our DFT code", "energy_above_hull_meV_per_atom": 58, "magnetic_order": "none"}, "notes_on_the_results": {"notes": ["The remaining notes are on the crystal's structure and ground state.", "Another structure of this formula, one from our own calculations in space group P2_1/m, lies 58 meV per atom below the crystal."]}, "run_times": {"this_property": ["Our DFT code, r²SCAN single point with density of states (4 atoms, 294 k-points, 3,328-point k-mesh for the density of states): 37 s on 4 vCPUs (Intel Xeon)."]}}